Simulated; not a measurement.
{"formula": "NaMgSbSe3", "space_group": "P2_1/m", "property": "orbital make-up of the electronic states", "method": {"name": "r²SCAN+rVV10, with Löwdin's projections of the states", "program": "our DFT code", "known_error": "In our tests on 61 crystals, our DFT code and VASP agreed within 0.05 eV on a centre and 1 point on a share nine times in ten, but another choice of orbitals often changes a share by 10 to 60% of itself, and typically moves a centre by 0.1 eV, or by 0.3 for an early metal's d and 0.7 for a metal's p."}, "notes": ["Our DFT code projects the states on free atoms' orbitals, made orthogonal by Löwdin's method, and our own script averages over energy, so counts and shares are approximate.", "A shell's centre is the mean energy of the middle 80% of its filled states, over all its element's atoms, and its marks are the means around their 10% and 90% points. Its count includes its share of the bonds, so a formally empty shell has one too.", "Energies are from the valence-band top, and states are counted down to −17 eV. A shell may have gaps between its marks, so its centre is a mean and needn't be a level. Weight in a distant band can pull a mark far out, and the centre too.", "The shares of the highest filled and the lowest empty state are means over any states that are degenerate with them. Those within 0.3 eV can differ, since a flatter band nearby can outweigh that state.", "The rest of the states lies in shells that aren't named, such as most elements' outer s, or in no orbital, as between the atoms. Most metals' empty p shells aren't projected on, so their neighbours' counts and shares take in part of that weight.", "These states are calculated without spin–orbit coupling, which would split Sb 5p and Se 4p.", "The remaining notes are on the crystal's structure and ground state.", "The gap in r²SCAN+rVV10 is typically 20 to 30% too narrow, by our tests.", "With spin–orbit coupling a gap in r²SCAN+rVV10 is usually too narrow, so it needn't be nearer the real one than the gap without."], "caution": "The crystal's structure or ground state is in some doubt; see the notes after the results.", "values": {"filled_shells": {"Sb 5s": {"electrons_per_atom": 1.9, "centre_eV": -8.22, "lower_mark_eV": -12.5, "upper_mark_eV": -0.8}, "Sb 5p": {"electrons_per_atom": 2.4, "centre_eV": null, "lower_mark_eV": null, "upper_mark_eV": -2.4}, "Se 4p": {"electrons_per_atom": 5.0, "centre_eV": -2.5, "lower_mark_eV": -4.8, "upper_mark_eV": -0.9}}, "shares_within_0.3_eV_of_the_valence_band_top_percent": {"Se 4p": 78, "Sb 5s": 17, "Sb 5p": 2, "the rest": 4}, "shares_within_0.3_eV_of_the_conduction_band_bottom_percent": {"Sb 5p": 56, "Se 4p": 21, "the rest": 23}, "shares_of_the_highest_filled_state_percent": {"Se 4p": 78, "Sb 5s": 19, "the rest": 2}, "shares_of_the_lowest_empty_state_percent": {"Sb 5p": 55, "Se 4p": 12, "the rest": 33}}, "structure": {"cell": {"a": 7.089, "b": 4.007, "c": 9.969, "beta": 90.8}, "sites": [["Na", "2e", 0.0821, 0.25, 0.1815], ["Mg", "2e", 0.742, 0.25, 0.4953], ["Sb", "2e", 0.4037, 0.25, 0.8276], ["Se", "2e", 0.4175, 0.25, 0.3471], ["Se", "2e", 0.7453, 0.25, 1.0094], ["Se", "2e", 1.1004, 0.25, 0.646]], "relaxed_in": "r²SCAN+rVV10", "starting_structure": "a calculated one from the Alexandria database"}, "ground_state": {"method": "r²SCAN+rVV10", "program": "our DFT code", "energy_above_hull_meV_per_atom": 34, "magnetic_order": "none"}, "notes_on_the_results": {"notes": ["Part of Sb 5p lies far down, among the s bands, which pull its lower mark down to −11.3 eV, and can pull its centre too, which comes out at −4.48 eV, so neither is given as a value.", "The remaining notes are on the crystal's structure and ground state.", "The crystal's relaxation moved far from the starting structure."]}, "run_times": {"this_property": ["Our DFT code, r²SCAN+rVV10 single point with density of states (12 atoms, 72 k-points, 672-point k-mesh for the density of states): 51 s on 16 vCPUs (Intel Xeon)."]}}